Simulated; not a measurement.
{"formula": "K2MnBr4Cl2", "space_group": "I4/mmm", "property": "orbital make-up of the electronic states", "method": {"name": "r²SCAN+U+rVV10 (U = 1.7 eV on Mn), with Löwdin's projections of the states", "program": "our DFT code", "known_error": "In our tests on eleven compounds of Cr to Ni, VASP's U, which acts on other orbitals than our DFT code's, gave the d states 1 to 9 points more of the valence edge, in one made the lowest empty state another band's, and moved the d states' centre up by up to 0.4 eV and the anion's p down by up to 0.6 in the five where those were compared, while another choice of orbitals often changes a share by 10 to 60% of itself."}, "notes": ["Our DFT code projects the states on free atoms' orbitals, made orthogonal by Löwdin's method, and our own script averages over energy, so counts and shares are approximate.", "A shell's centre is the mean energy of the middle 80% of its filled states, over all its element's atoms, and its marks are the means around their 10% and 90% points. Its count includes its share of the bonds, so a formally empty shell has one too.", "Energies are from the valence-band top, and states are counted down to −12 eV, or −17 for K 3p, Br 4p and Cl 3p. A shell may have gaps between its marks, so its centre is a mean and needn't be a level. Weight in a distant band can pull a mark far out, and the centre too.", "The U lowers the filled states of the shell that it acts on and raises the empty ones, so these figures depend on its size.", "The shares of the highest filled and the lowest empty state are means over any states that are degenerate with them. Those within 0.3 eV can differ, since a flatter band nearby can outweigh that state.", "The rest of the states lies in shells that aren't named, such as most elements' outer s, or in no orbital, as between the atoms. Most metals' empty p shells aren't projected on, so their neighbours' counts and shares take in part of that weight.", "These states are calculated without spin–orbit coupling, which would split Br 4p.", "The remaining notes are on the crystal's structure and ground state.", "In our tests on five chlorides and bromides, the gap in r²SCAN with a U was up to 1.5 eV too narrow.", "r²SCAN+U+rVV10 can choose the wrong magnetic order, or give one to a crystal that really has none."], "caution": "The crystal's structure or ground state is in some doubt; see the notes after the results.", "values": {"filled_shells": {"K 3p": {"electrons_per_atom": 6.0, "centre_eV": -12.32, "lower_mark_eV": -12.3, "upper_mark_eV": -12.3}, "Mn 3d": {"electrons_per_atom": 5.1, "centre_eV": -4.23, "lower_mark_eV": -4.9, "upper_mark_eV": -2.2}, "Br 4p": {"electrons_per_atom": 5.4, "centre_eV": -1.76, "lower_mark_eV": -3.6, "upper_mark_eV": -0.6}, "Cl 3p": {"electrons_per_atom": 5.5, "centre_eV": -2.26, "lower_mark_eV": -4.1, "upper_mark_eV": -0.8}}, "shares_within_0.3_eV_of_the_valence_band_top_percent": {"Br 4p": 97, "Cl 3p": 2}, "shares_within_0.3_eV_of_the_conduction_band_bottom_percent": {"Br 4p": 58, "Mn 3d": 30, "Cl 3p": 10, "the rest": 3}, "shares_of_the_highest_filled_state_percent": {"Br 4p": 100}, "shares_of_the_lowest_empty_state_percent": {"Br 4p": 40, "Mn 3d": 37, "Cl 3p": 19, "the rest": 4}}, "structure": {"cell": {"a": 7.135, "c": 9.785}, "sites": [["K", "4d", 0, 0.5, 0.25], ["Mn", "2a", 0, 0, 0], ["Br", "8h", 0.2449, 0.2449, 0], ["Cl", "4e", 0, 0, 0.2331]], "relaxed_in": "r²SCAN+U+rVV10 (U = 1.7 eV on Mn)", "starting_structure": "a calculated one from the Alexandria database"}, "ground_state": {"method": "r²SCAN+U+rVV10", "program": "our DFT code", "energy_above_hull_meV_per_atom": 62, "magnetic_order": "antiferromagnetic"}, "notes_on_the_results": {"notes": ["The highest energy at which K 3p holds most of the states is −12.24 eV, and the next band begins 7.25 eV above that.", "The remaining notes are on the crystal's structure and ground state.", "The electrons with a U may settle in several states, and this is the lowest that a search found in this cell."]}, "run_times": {"this_property": ["Our DFT code, r²SCAN+U+rVV10 single point with density of states (18 atoms, 48 k-points, 384-point k-mesh for the density of states, spin-polarised): 86 s on 16 vCPUs (Intel Xeon)."]}}